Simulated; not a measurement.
{"formula": "WCo2Rh", "space_group": "Amm2", "property": "plasma frequency and Fermi velocity", "method": {"name": "r²SCAN", "program": "The DFT code and BoltzTraP2 26.3.1", "known_error": "In our tests on 28 metals, its plasma frequencies missed the measured ones by 13% in the median and were mostly too high, most of all in the magnets Fe and FeSn, at 1.7 and 2.6 times the measured."}, "notes": ["BoltzTraP2 interpolated the bands from 1215 irreducible k-points. The sums over the Fermi surface are at 300 K, without spin–orbit coupling. The plasma frequency is Drude's, unscreened. All electrons are taken to have one mean free path λ, which isn't calculated. Correlations that make electrons heavier are left out.", "These are the figures of the magnetic order that is given, and can change much with that order.", "The remaining notes are on the crystal's structure and ground state.", "r²SCAN puts the magnetic metals Cr, Fe and Co too low in energy beside many of their compounds, so one that has been made can seem unstable, most of all where that element is among its competing phases.", "r²SCAN can give a metal moments that are too large, or that the real one lacks, and can choose the wrong order."], "values": {"plasma_frequency_eV": 2.57, "rms_fermi_velocity_1e5_m_per_s": 2.5, "resistivity_times_mean_free_path_1e-16_ohm_m2": 21.8, "lowest_plasma_frequency_eV": 2.24, "highest_plasma_frequency_eV": 3.0, "resistivity_times_mean_free_path_along_best_axis_1e-16_ohm_m2": 14.9, "resistivity_times_mean_free_path_along_worst_axis_1e-16_ohm_m2": 33.4}, "structure": {"cell": {"a": 4.219, "b": 5.251, "c": 9.073}, "sites": [["W", "2a", 0, 0, 0], ["W", "2b", 0.5, 0, 0.3419], ["Co", "2a", 0, 0, 0.5077], ["Co", "2b", 0.5, 0, 0.838], ["Co", "4d", 0, 0.2478, 0.7603], ["Rh", "4e", 0.5, 0.2453, 0.5928]], "relaxed_in": "r²SCAN", "starting_structure": "a calculated one from the Open Quantum Materials Database"}, "ground_state": {"method": "r²SCAN", "program": "dft", "energy_above_hull_meV_per_atom": 90, "magnetic_order": "antiferromagnetic"}, "notes_on_the_results": {"notes": ["The plasma frequency is 3.00 eV along b, 2.40 along a and 2.24 along c, with a root mean square of 2.57. On their own k-mesh, these sums have 0.51 states per eV and atom at the Fermi level.", "The resistivity times λ is 14.9 × 10⁻¹⁶ Ω m² along b, 24.4 along a and 33.4 along c, with a harmonic mean of 21.8."]}, "run_times": {"this_property": ["r²SCAN single point with band energies, 11 runs (16 atoms, 432 k-points, spin-polarised): from 57 s (bands at 80 k-points) to 2.3 min (bands at 303 k-points) on 16 vCPUs (Intel Xeon), summing to 19 min.", "BoltzTraP2, band interpolation and Boltzmann transport, 4 runs (16 atoms, 20 bands): from 4 s (80 irreducible k-points) to 11 s (1,215 irreducible k-points) on 4 vCPUs (Intel Xeon), summing to 24 s.", "Together these used 5.2 vCPU-hours."]}}